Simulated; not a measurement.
{"formula": "MgSO4", "space_group": "Pnma", "property": "spin–orbit splittings at the band edges", "method": {"name": "r²SCAN with spin–orbit coupling", "program": "dft", "known_error": "In our tests on 11 semiconductors with no atom heavier than tellurium, r²SCAN's split-off energies were typically 5% under the measured ones (in Carrier and Wei, arXiv:cond-mat/0403409), while its gaps are usually too narrow, and its spin splittings have had only one test against measurement (Sakano et al., arXiv:1205.3005)."}, "notes": ["The bands, and so the gap, were made self-consistent with spin–orbit coupling, with no atom moved.", "The crystal has an inversion, which with time reversal keeps every level twofold, so no band's spins are split.", "Coordinates of k are in the reciprocal axes of the conventional cell.", "The remaining notes are on the crystal's structure and ground state.", "The gap in r²SCAN is typically 20 to 30% too narrow, by our tests."], "values": {"r²SCAN_gap_without_the_coupling_eV": 6.64, "r²SCAN_gap_with_the_coupling_eV": 6.64, "valence_top_at": "zone-boundary point k = (0, 0.5, 0)", "conduction_bottom_at": "Γ", "valence_spin_splitting_meV": 0, "valence_spin_splitting_coefficient_α_eV_Å": 0, "conduction_spin_splitting_meV": 0, "conduction_spin_splitting_coefficient_α_eV_Å": 0}, "structure": {"cell": {"a": 8.611, "b": 6.66, "c": 4.756}, "sites": [["Mg", "4a", 0, 0, 0], ["S", "4c", 0.1788, 0.25, 0.476], ["O", "4c", 0.1244, 0.25, 0.7728], ["O", "4c", 0.3529, 0.25, 0.4613], ["O", "8d", 0.1249, 0.0674, 0.3367]], "relaxed_in": "r²SCAN", "starting_structure": "a measured one from the Crystallography Open Database"}, "ground_state": {"method": "r²SCAN", "program": "dft", "energy_above_hull_meV_per_atom": 5, "magnetic_order": "none"}, "notes_on_the_results": {"notes": ["Without the coupling, neither edge is a threefold level that lies clear of the other bands, so no split-off energy is given.", "The remaining notes are on the crystal's structure and ground state.", "The crystal lies 5 meV per atom above another structure of this formula, a measured one (COD 2300128) in space group Cmcm."]}, "run_times": {"this_property": ["r²SCAN+SOC single point with band energies (24 atoms, 36 k-points, with a search for the band edges over many further k-points): 12 s on 16 vCPUs (AMD EPYC)."]}}